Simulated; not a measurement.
{"title": "Next cycle's ligand exchange, on α-cristobalite SiO₂(101) with 4.9 single silanols per nm²: first LaCp₃ binds at O–H and loses Cp as CpH; then H₂O replaces the grafted group's Cp with OH, releasing CpH (twice); and in this step ZnEt₂ binds at the grafted group's O–H and loses Et as C₂H₆", "sort": "next cycle's ligand exchange", "process": "Steps of this sort occur in a precursor's half-cycle of atomic layer deposition. These molecules and this surface are one of many combinations that were calculated for comparison, and need not be a working process.", "equation": "La–O–H* + ZnEt₂ → La–O–ZnEt* + C₂H₆", "notation": "A star marks what is bound to the surface. The atoms before a grafted atom count the surface's hydrogens that its ligands have taken, and it may be bonded to more. Cp is cyclopentadienyl and Et is ethyl.", "surface": "α-cristobalite SiO₂(101) with 4.9 single silanols per nm², carrying the product of O–H* + LaCp₃ → O–La(C₅H₅)₂* + CpH, and then of O–La(C₅H₅)₂* + H₂O → O–La(C₅H₅)(OH)* + CpH, and then of O–La(C₅H₅)(OH)* + H₂O → O–La(OH)₂* + CpH. Its La atom is bonded to two O and two OH of the face's own", "molecules": ["LaCp₃, tris(cyclopentadienyl)lanthanum", "H₂O, water", "ZnEt₂, diethylzinc (DEZ)", "C₂H₆, ethane"], "series": [{"series": "on α-cristobalite SiO₂(101) with 4.9 single silanols per nm², at a grafted M–OH: ZnEt₂ binds at O–H and loses Et as C₂H₆", "what_changes": "the hydroxide or amide that is grafted beneath", "here": "La(OH)₂"}], "method": {"slab": "The slab was cut from the bulk crystal, with two sheets of tetrahedra. Its lowest layers are held at the bulk's places, and their cut bonds are capped with H. Its top was annealed with the learned potential PET-MAD-S 1.6, and r²SCAN+rVV10 then chose among several forms. The cell has r²SCAN+rVV10's own lattice constants. For this record DFT relaxed all but the 40 held atoms of the slab's 116 (LaSi₃₂H₁₇O₆₆), in a periodic cell of 12.86 by 12.86 Å at 99° (1.63 nm²) that is 27.5 Å high. Any DFT that went into making the slab beforehand, as for its lattice constants, was done in our DFT code, another plane-wave PAW code.", "dft": "Plane-wave PAW DFT in VASP 6.6.1, with a cutoff of 500 eV, the Γ point alone, Gaussian smearing of 0.01 eV and a dipole correction. Each gas is one molecule in a box, at the same cutoff. The PAW datasets are VASP's C_GW_new, H_GW, La_GW, O_GW_new, Si and Zn_GW, whose projectors are applied in real space on slabs. Structures were converged on r²SCAN+rVV10's own forces, to 0.03 eV/Å unless a doubt says otherwise, by our optimiser, in which a learned potential only chooses the next point. Each energy is then a single point from a fresh start, with its total moment held at a whole number. Where a closed shell on a slab had orbitals that polarise easily, or a narrow gap, a start with opposed moments was tried too, and a triplet if that won, if the gap was narrow or, in r²SCAN+rVV10, if one atom had filled and empty levels close together. A molecule with a small gap was tried at other total moments. Other methods began from r²SCAN+rVV10's moments, and on a slab kept an open shell's total. The lowest state is given, and that search can miss a lower one. The values in HSE06-D3(BJ), rev-vdW-DF2 and RPBE are such single points on r²SCAN+rVV10's structures, and not those methods' own minima or saddles. RPBE has no dispersion term, so can put a state that dispersion binds, as it does a large adsorbed molecule, far too high. Short launches in RPBE start each run, seed its spins, and print the charges of r²SCAN+rVV10's orbitals, which they then hold still. Their energies and forces, of which VASP can warn, aren't used.", "search": "Paths were searched with the potential PET-MAD (PET-MAD-S 1.6, learned from r²SCAN without spin), with D3(BJ) added. From 4 choices of reacting atoms it relaxed 224 poses with the bonds half made, tried to climb from 32 of them to saddles, and drove the bonds from 20 other starts, and found 50 paths, repeats included. A second learned potential made 185 further searches for saddles and relaxed 200 poses of the adsorbed gas. 10 of the lowest paths were then tried in DFT. The record gives one that runs downhill from the gas if there is one, and otherwise the lowest, preferring those without side reactions. Each saddle has a negative curvature in DFT, and was followed down on both sides. A lower path, or another reaction altogether, may exist. Any barrier between the gas and the path's start wasn't searched for in DFT.", "zero_point_terms": "They are harmonic, from the vibrations of 20 atoms at and around the reacting bonds, with all the others held. Each is for r²SCAN+rVV10's own states, and needn't suit a method whose value is between others. DFT's are from central differences of 0.03 Å, which soften the turning of an X–H, so that a free H₂'s or HF's reads up to about 200i cm⁻¹. "}, "known_errors": ["This sort of step missed our check against measurements. Against 4 measured apparent activation energies, of silanes with silica's OH and of water with Al–CH₃, with zero-point terms added, r²SCAN+rVV10 was off by 0.27 eV on average (31% of their mean size), and too low in 2. On the same structures the error was 0.26 eV (30%) in HSE06-D3(BJ), 0.28 eV (33%) in rev-vdW-DF2, 0.48 eV (56%) in RPBE. Of 5 differences over 0.3 eV between those cases, r²SCAN+rVV10 had the right sign in 3, and was off by 0.45 eV (55%) on average. One reference was measured in supercritical CO₂, and one is our slope through two measured rates. No barrier of a metal precursor, or on a nitride, was checked. As a rough test of energies, one molecule's ligand exchanges in r²SCAN+rVV10 released this share of a whole cycle's measured heat, which includes the film's condensation: 72% for Al₂O₃. These checks, and any counts of repeated searches, are from calculations in our DFT code, another code. On our DFT code's structures for 81 cases, VASP's barriers and energies differed from that code's by a mean 0.016 eV in r²SCAN+rVV10 (1.4% of their mean size), by 0.009 eV or less in HSE06-D3(BJ) and RPBE (under 1%), and by 0.031 eV in rev-vdW-DF2 (3%). In the 38 quickest of 64 cases that were repeated whole, r²SCAN+rVV10's values differed by a median 0.013 eV (1%). But three of those searches ended with another path or site, and had values up to fourfold, or 1.5 eV, apart.", "In 97 random steps of this kind, searched with one potential, a second search with twice the tries found a path more than 0.1 eV lower, or one with no barrier, in 16, where barriers averaged 0.9 eV. Three slower ones hadn't ended, and neither search can find a mechanism that wasn't among its routes.", "In our DFT code, a finer k-mesh moved barriers and reaction energies by under 0.01 eV on average (under 1%), and by 0.17 eV at most.", "Energies are electronic ones, extrapolated to no smearing, with no zero-point, thermal or entropy terms and no spin–orbit coupling. They hold for this slab and coverage, and the slab's size wasn't varied for this case."], "doubts": ["Some of these results are doubtful; see the notes after them."], "reacting_bonds": {"site_and_mechanism": "at an OH bonded to one La, with that group's own hydrogen", "bonds_to_form": ["H114–C119", "Zn117–O113"], "bonds_to_break": ["O113–H114", "Zn117–C119"]}, "outcome": "One saddle was found on the path.", "values": [{"quantity": "barrier", "definition": "The energy of the saddle less that of the adsorbed complex. The path itself starts 0.43 eV above the latter, and no barrier between those two was calculated.", "eV": {"r²SCAN+rVV10": 0.64, "HSE06-D3(BJ)": 0.63, "rev-vdW-DF2": 0.59, "RPBE": 0.08}, "agreement": "The slab's 3 methods with dispersion span 0.05 eV, or 8% of r²SCAN+rVV10's value.", "zero_point_term_to_add_eV": {"r²SCAN+rVV10": -0.13}}, {"quantity": "saddle's energy from the gas", "definition": "The energy of the saddle less that of the reactants apart. It's negative where the saddle lies below the gas's level.", "eV": {"r²SCAN+rVV10": -0.74, "HSE06-D3(BJ)": -0.61, "rev-vdW-DF2": -0.5, "RPBE": 0.04}, "agreement": "The slab's 3 methods with dispersion agree on the sign, and span 0.24 eV, or 32% of r²SCAN+rVV10's value. RPBE, without dispersion, has the opposite sign to r²SCAN+rVV10.", "zero_point_term_to_add_eV": {"r²SCAN+rVV10": -0.06}}, {"quantity": "reverse barrier", "definition": "The energy of the saddle less that of the path's end.", "eV": {"r²SCAN+rVV10": 1.9, "HSE06-D3(BJ)": 1.94, "rev-vdW-DF2": 1.88, "RPBE": 1.53}, "agreement": "The slab's 3 methods with dispersion span 0.06 eV, or 3% of r²SCAN+rVV10's value.", "zero_point_term_to_add_eV": {"r²SCAN+rVV10": -0.13}}, {"quantity": "adsorption energy", "definition": "The energy of the adsorbed complex less that of the reactants apart. It's negative where the gas binds. The value includes a change of the surface's own, in which O98–H102 parted. Only places near the reacting sites were searched.", "eV": {"r²SCAN+rVV10": -1.38, "HSE06-D3(BJ)": -1.24, "rev-vdW-DF2": -1.09, "RPBE": -0.04}, "agreement": "The slab's 3 methods with dispersion agree on the sign, and span 0.29 eV, or 21% of r²SCAN+rVV10's value. RPBE, without dispersion, has the same sign as r²SCAN+rVV10.", "zero_point_term_to_add_eV": {"r²SCAN+rVV10": 0.07}}, {"quantity": "reaction energy", "definition": "The energy of the products apart less that of the reactants apart. It's negative where the step releases energy. The surface after was relaxed from this path's end, and may not be in its lowest form.", "eV": {"r²SCAN+rVV10": -2.36, "HSE06-D3(BJ)": -2.24, "rev-vdW-DF2": -2.11, "RPBE": -1.52}, "agreement": "The slab's 3 methods with dispersion agree on the sign, and span 0.25 eV, or 11% of r²SCAN+rVV10's value. RPBE, without dispersion, has the same sign as r²SCAN+rVV10.", "zero_point_term_to_add_eV": {"r²SCAN+rVV10": 0.06}}, {"quantity": "reaction energy before anything leaves", "definition": "The energy of the path's end less that of the reactants apart.", "eV": {"r²SCAN+rVV10": -2.64, "HSE06-D3(BJ)": -2.55, "rev-vdW-DF2": -2.37, "RPBE": -1.49}, "agreement": "The slab's 3 methods with dispersion agree on the sign, and span 0.27 eV, or 10% of r²SCAN+rVV10's value. RPBE, without dispersion, has the same sign as r²SCAN+rVV10.", "zero_point_term_to_add_eV": {"r²SCAN+rVV10": 0.07}}, {"quantity": "desorption energy of what leaves", "definition": "The energy of the products apart less that of the path's end. It includes the surface's relaxation afterwards, and no barrier to it was searched for.", "eV": {"r²SCAN+rVV10": 0.28, "HSE06-D3(BJ)": 0.31, "rev-vdW-DF2": 0.27, "RPBE": -0.03}, "agreement": "The slab's 3 methods with dispersion agree on the sign, and span 0.04 eV, or 14% of r²SCAN+rVV10's value.", "zero_point_term_to_add_eV": {"r²SCAN+rVV10": -0.01}}], "rate_constants": {"about": "log₁₀ of rates in s⁻¹ over one saddle at one site, by harmonic transition-state theory. Each takes its method's energies, and r²SCAN+rVV10's quantum vibrations of the atoms that the zero-point terms cover, with those under 50 cm⁻¹ raised to that. The spread is that of the methods with dispersion. It isn't the whole error, since tunnelling, other paths, anharmonic motion and the other atoms' entropy are left out. None is given where a barrier is too low for the theory, or from a molecule that the method binds by under 3kT. They haven't been checked against measurements, and aren't rates of growth or etching.", "tables": [{"of": "From the adsorbed complex over the saddle. The molecule can desorb instead, so this doesn't rank gases by how readily they react.", "rates": [{"celsius": 100, "log10_per_second": {"r²SCAN+rVV10": 5.9, "HSE06-D3(BJ)": 6.1, "rev-vdW-DF2": 6.6, "RPBE": null}, "spread_in_decades": 0.7}, {"celsius": 200, "log10_per_second": {"r²SCAN+rVV10": 7.4, "HSE06-D3(BJ)": 7.5, "rev-vdW-DF2": 7.9, "RPBE": null}, "spread_in_decades": 0.5}, {"celsius": 300, "log10_per_second": {"r²SCAN+rVV10": 8.4, "HSE06-D3(BJ)": 8.5, "rev-vdW-DF2": 8.8, "RPBE": null}, "spread_in_decades": 0.4}, {"celsius": 400, "log10_per_second": {"r²SCAN+rVV10": 9.1, "HSE06-D3(BJ)": 9.2, "rev-vdW-DF2": 9.4, "RPBE": null}, "spread_in_decades": 0.3}]}, {"of": "Backwards from the path's end over the saddle. The molecule can desorb instead, so this doesn't rank gases by how readily they react.", "rates": [{"celsius": 100, "log10_per_second": {"r²SCAN+rVV10": -12.5, "HSE06-D3(BJ)": -12.9, "rev-vdW-DF2": -12.1, "RPBE": null}, "spread_in_decades": 0.8}, {"celsius": 200, "log10_per_second": {"r²SCAN+rVV10": -7.4, "HSE06-D3(BJ)": -7.8, "rev-vdW-DF2": -7.1, "RPBE": null}, "spread_in_decades": 0.7}, {"celsius": 300, "log10_per_second": {"r²SCAN+rVV10": -4.1, "HSE06-D3(BJ)": -4.4, "rev-vdW-DF2": -3.9, "RPBE": null}, "spread_in_decades": 0.5}, {"celsius": 400, "log10_per_second": {"r²SCAN+rVV10": -1.8, "HSE06-D3(BJ)": -2.1, "rev-vdW-DF2": -1.6, "RPBE": null}, "spread_in_decades": 0.5}]}]}, "notes": ["A separate search over sites and conformers found no product of this equation alone that lies more than 0.05 eV below this path's.", "HSE06-D3(BJ)'s exact exchange is on VASP's coarser grid (PRECFOCK = Fast). "], "states": {"about": "All of these are r²SCAN+rVV10's, unless a key names another method. An atom's number is its place in the cell, and a bonded neighbour is any atom within about 1.3 times the sum of the covalent radii, which at a saddle can be a mere contact. Energies count from the surface before the step, with any arriving gas far away. An imaginary wavenumber is from DFT's curvature along a direction that the optimiser's model gave, so its size is roughly a lower limit. Stiff vibrations are the harmonic ones above 1300 cm⁻¹, of the atoms around the reacting bonds alone. A slab's gap and edges are those of the whole thin slab at its k-points, surface states and underside included, so they aren't the material's own. Where a molecule has no bound empty level, its LUMO is a state of its box. The dipole is the whole cell's, and is positive where its positive end is on top. Bader's charges are from VASP's smooth valence density, in basins that critic2 found, and in tests lay up to 0.23 e from those of our DFT code (about 6% of Si's, and 10% of H's). ", "in_order": [{"state": "the surface before the step", "is": "a minimum", "lengths_Å": {"O113–H114": 0.96}, "stiff_vibrations_per_cm": [2874, 3189, 3862], "bonded_neighbours_Å": {"O113": "H114 0.96, La112 2.21", "H114": "O113 0.96"}, "bader_charges_e": {"O113": -1.36, "H114": 0.64}, "gap_eV": {"r²SCAN+rVV10": 5.7, "HSE06-D3(BJ)": 6.73}, "band_edges_from_the_vacuum_eV": {"r²SCAN+rVV10": {"highest_filled": -7.07, "lowest_empty": -1.37}, "HSE06-D3(BJ)": {"highest_filled": -7.96, "lowest_empty": -1.23}}, "dipole_e_Å": 0.16}, {"state": "the arriving gas", "is": "a molecule of ZnC₄H₁₀", "lengths_Å": {"Zn117–C119": 1.93}, "bonded_neighbours_Å": {"Zn117": "C119 1.93, C126 1.93", "C119": "H123 1.10, H124 1.10, C118 1.53, Zn117 1.93"}, "bader_charges_e": {"Zn117": 0.74, "C119": -0.27}, "homo_lumo_gap_eV": {"r²SCAN+rVV10": 5.14, "HSE06-D3(BJ)": 5.56}}, {"state": "the adsorbed complex", "is": "a minimum off the path, the lowest that was found with the gas whole, which may lie at another site", "energy_eV": -1.38, "lengths_Å": {"Zn117–C119": 1.96, "Zn117–La112": 3.23, "Zn117–O115": 2.07}, "bonded_neighbours_Å": {"La112": "O115 2.27, O106 2.28, O98 2.32, O113 2.64, O78 2.82, O105 2.83, H130 2.64, H129 2.68, C126 2.88", "O115": "H116 0.96, Zn117 2.07, La112 2.27", "Zn117": "C119 1.96, C126 2.04, O115 2.07", "C119": "H123 1.10, H124 1.10, C118 1.53, Zn117 1.96"}, "bader_charges_e": {"La112": 2.22, "O115": -1.33, "Zn117": 0.88, "C119": -0.3, "sum over the atoms from the gas": 0.0}, "gap_eV": {"r²SCAN+rVV10": 3.89, "HSE06-D3(BJ)": 4.58}, "dipole_e_Å": 0.24, "other_bonds_since_the_reactants": "H102–O113, La112–C126, La112–H129, La112–H130 and O115–Zn117 formed, and O98–H102 and H109–La112 parted"}, {"state": "the path's start", "is": "a minimum", "energy_eV": -0.95, "lengths_Å": {"H114–C119": 2.08, "Zn117–O113": 3.02, "O113–H114": 0.98, "Zn117–C119": 1.99}, "other_bonds_since_the_reactants": "H102–O113 and O115–Zn117 formed, and O98–H102 and H109–La112 parted"}, {"state": "the saddle", "is": "a saddle", "energy_eV": -0.74, "lengths_Å": {"H114–C119": 1.48, "Zn117–O113": 2.67, "O113–H114": 1.19, "Zn117–C119": 2.1}, "angles_deg": {"O113–H114–C119": 169, "Zn117–C119–H114": 63, "H114–O113–Zn117": 42, "C119–Zn117–O113": 67}, "imaginary_wavenumber_per_cm": 831, "bonded_neighbours_Å": {"O113": "H102 0.96, H114 1.19, La112 2.41", "H114": "O113 1.19", "Zn117": "C126 1.95, C119 2.10, O115 2.02", "C119": "H123 1.10, H124 1.11, C118 1.53, Zn117 2.10"}, "bader_charges_e": {"O113": -1.32, "H114": 0.48, "Zn117": 0.93, "C119": -0.34}, "gap_eV": {"r²SCAN+rVV10": 4.2, "HSE06-D3(BJ)": 4.96}, "dipole_e_Å": 0.3, "other_bonds_since_the_reactants": "H102–O113 and O115–Zn117 formed, and O98–H102 and H109–La112 parted"}, {"state": "the path's end", "is": "a minimum", "energy_eV": -2.64, "lengths_Å": {"H114–C119": 1.1, "Zn117–O113": 2.0, "O113–H114": 3.59, "Zn117–C119": 3.4}, "bonded_neighbours_Å": {"O113": "H102 0.96, Zn117 2.00, La112 2.36", "H114": "C119 1.10", "Zn117": "C126 1.94, O115 1.94, O113 2.00", "C119": "H123 1.09, H124 1.09, H114 1.10, C118 1.52"}, "bader_charges_e": {"O113": -1.36, "H114": -0.04, "Zn117": 1.0, "C119": 0.04}, "gap_eV": {"r²SCAN+rVV10": 4.48, "HSE06-D3(BJ)": 5.14}, "dipole_e_Å": 0.31, "other_bonds_since_the_reactants": "H102–O113 and O115–Zn117 formed, and O98–H102, H102–La112 and H109–La112 parted"}, {"state": "the surface after the step", "is": "a minimum", "lengths_Å": {"Zn117–O113": 1.97}, "bonded_neighbours_Å": {"O113": "H102 0.96, Zn117 1.97, La112 2.39", "Zn117": "C126 1.94, O115 1.96, O113 1.97"}, "bader_charges_e": {"O113": -1.34, "Zn117": 1.0}, "gap_eV": {"r²SCAN+rVV10": 4.46, "HSE06-D3(BJ)": 5.17}, "band_edges_from_the_vacuum_eV": {"r²SCAN+rVV10": {"highest_filled": -5.77, "lowest_empty": -1.31}, "HSE06-D3(BJ)": {"highest_filled": -6.35, "lowest_empty": -1.18}}, "dipole_e_Å": 0.37, "other_bonds_since_the_reactants": "H102–O113 and O115–Zn117 formed, and O98–H102, H102–La112 and H109–La112 parted"}, {"state": "the leaving gas", "is": "a molecule of C₂H₆", "lengths_Å": {"H114–C119": 1.09}, "bonded_neighbours_Å": {"H114": "C119 1.09", "C119": "H114 1.09, H123 1.09, H124 1.09, C118 1.52"}, "bader_charges_e": {"H114": -0.01, "C119": 0.11}, "homo_lumo_gap_eV": {"r²SCAN+rVV10": 8.33, "HSE06-D3(BJ)": 8.75}}]}, "structures": {"about": "Positions in Å of the reacting groups and the atoms that hold them, with the vacuum along +z. The slab is periodic in its plane, so two bonded atoms may be printed a cell apart. The minima and saddles are r²SCAN+rVV10's.", "the path's start": "H102 2.10 -1.55 16.09; La112 4.37 0.17 15.02; O113 2.44 -0.70 16.42; H114 2.50 -0.74 17.40; O115 5.50 -0.01 17.01; Zn117 4.57 -1.27 18.48; C118 3.22 1.40 18.75; C119 3.19 -0.06 19.23; H120 2.54 2.05 19.32; H121 4.22 1.82 18.83; H122 2.92 1.50 17.70; H123 2.15 -0.43 19.23; H124 3.44 -0.09 20.30; C125 6.11 -3.21 16.87; C126 5.52 -2.97 18.26; H127 6.93 -2.50 16.66; H128 6.53 -4.21 16.74; H129 5.37 -3.09 16.07; H130 4.82 -3.78 18.49; H131 6.31 -3.06 19.01", "the saddle": "H102 2.10 -1.02 16.85; La112 4.32 0.17 15.06; O113 2.86 -0.43 16.88; H114 3.22 -0.32 18.01; O115 5.67 0.14 17.02; Zn117 4.94 -1.17 18.37; C118 3.54 1.59 19.20; C119 3.58 0.07 19.39; H120 3.31 2.12 20.13; H121 4.49 1.96 18.83; H122 2.77 1.87 18.47; H123 2.63 -0.31 19.80; H124 4.29 -0.16 20.20; C125 6.21 -3.27 16.85; C126 5.67 -2.97 18.25; H127 7.05 -2.61 16.60; H128 6.57 -4.30 16.74; H129 5.45 -3.13 16.07; H130 4.88 -3.69 18.50; H131 6.45 -3.12 19.00", "the path's end": "H102 4.66 0.87 18.14; La112 4.49 0.32 14.98; O113 4.90 0.96 17.21; H114 3.99 4.43 17.07; O115 6.26 1.89 15.03; Zn117 6.24 2.41 16.90; C118 2.70 5.15 15.47; C119 4.07 4.90 16.09; H120 2.78 5.60 14.48; H121 2.15 4.20 15.36; H122 2.09 5.82 16.09; H123 4.63 5.83 16.21; H124 4.67 4.24 15.44; C125 7.88 4.78 17.34; C126 7.11 3.68 18.07; H127 7.23 5.36 16.68; H128 8.35 5.49 18.03; H129 8.67 4.37 16.71; H130 7.79 3.13 18.73; H131 6.35 4.12 18.73"}, "notes_on_the_results": {"doubts": ["The path's start lies 0.43 eV above the adsorbed complex. No path up to it was converged, so a higher saddle may lie there. Or a much easier way may start from that complex.", "By the adsorbed complex, O98–H102 parted too. The equation doesn't show that, and the energies include it.", "The prepared hydroxide is metastable. "]}, "run_times": ["search for the lowest product with the learned potential PET-MAD and D3(BJ), 4 runs (127 to 143 atoms): 445 to 735 s each on 16 vCPUs (AMD EPYC).", "first guesses at the step's saddles with the learned potential PET-MAD and D3(BJ), 4 runs (127 to 143 atoms): 552 to 854 s each on 16 vCPUs (AMD EPYC).", "relaxations with a learned potential, and not DFT, 5 runs (116 to 132 atoms): 30 to 58 s each on one shared H100.", "checks of the proposed structures with the learned potential PET-MAD and D3(BJ), 5 runs (127 to 143 atoms): 49 to 514 s each on 8 vCPUs (AMD EPYC, Intel Xeon).", "r²SCAN+rVV10 relaxation in VASP, with the learned potential PET-MAD choosing the steps (112 atoms): 765 s on 16 vCPUs (AMD EPYC).", "r²SCAN+rVV10 single point in VASP, after a rough start in RPBE, 27 runs (112 to 132 atoms): 249 to 1,027 s each on 32 vCPUs (AMD EPYC, Intel Xeon).", "r²SCAN+rVV10 relaxation of a molecule in VASP, with the learned potential PET-MAD choosing the steps, 7 runs (3 to 31 atoms): 92 to 7,446 s each on 8 vCPUs (AMD EPYC, Intel Xeon).", "r²SCAN+rVV10 single point of a molecule in VASP, after a rough start in RPBE, 5 runs (3 to 31 atoms): 86 to 717 s each on 8 vCPUs (AMD EPYC, Intel Xeon).", "r²SCAN+rVV10 relaxation in VASP, with the learned potential PET-MAD choosing the steps, 23 runs (116 to 132 atoms): 411 to 2,965 s each on 32 vCPUs (AMD EPYC, Intel Xeon).", "search for the step's paths with the learned potential PET-MAD and D3(BJ) (131 atoms): 2,635 s on 16 vCPUs (Intel Xeon).", "searches for saddles and their ends with a learned potential, and not DFT, 3 runs (131 atoms): 39 to 164 s each on one shared H100.", "turning groups about their bonds, with no energies: 3 s on 4 vCPUs (AMD EPYC).", "r²SCAN+rVV10 search for saddles and their ends in VASP, with the learned potential PET-MAD choosing the steps (131 atoms): 35,067 s on 32 vCPUs (AMD EPYC).", "rev-vdW-DF2 single point of a molecule in VASP, after a rough start in RPBE, 2 runs (8 to 15 atoms): 37 to 184 s each on 8 vCPUs (AMD EPYC).", "RPBE single point of a molecule in VASP, after a rough start in RPBE, 2 runs (8 to 15 atoms): 26 to 129 s each on 8 vCPUs (AMD EPYC).", "HSE06-D3(BJ) single point of a molecule in VASP, after a rough start in RPBE, 2 runs (8 to 15 atoms): 34 to 168 s each on 8 vCPUs (AMD EPYC).", "rev-vdW-DF2 single point in VASP, after a rough start in RPBE, 5 runs (116 to 131 atoms): 340 to 526 s each on 16 vCPUs (AMD EPYC).", "RPBE single point in VASP, after a rough start in RPBE, 5 runs (116 to 131 atoms): 310 to 568 s each on 16 vCPUs (AMD EPYC, Intel Xeon).", "HSE06-D3(BJ) single point in VASP, after a rough start in RPBE, 5 runs (116 to 131 atoms): 542 to 1,088 s each on 32 vCPUs (AMD EPYC).", "r²SCAN+rVV10 force constants by finite differences in VASP, 5 runs (116 to 131 atoms): 3,002 to 15,281 s each on 32 vCPUs (AMD EPYC, Intel Xeon).", "r²SCAN+rVV10 force constants by finite differences in VASP, 2 runs (8 to 15 atoms): 941 to 8,311 s each on 8 vCPUs (AMD EPYC)."]}